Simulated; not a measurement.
{"formula": "BaSeO3", "space_group": "P2_1/m", "property": "electronic permittivity and Born charges", "method": {"name": "HSE06 perturbation theory, with the ions held, on the structure from r²SCAN", "program": "dft", "known_error": "In our tests of HSE06 on 19 crystals without moments, the electronic permittivity was typically 2% from the measured one, and at worst 35% too low."}, "notes": ["The indices and the reflectance, at normal incidence, hold well below the gap and above the vibrations, and the polarisability is by Clausius and Mossotti's relation. A single permittivity is a mean over directions, and the single index and the reflectance follow from the mean electronic permittivity. The principal indices are listed lowest first, and the birefringence is their spread.", "Tensors have x along a and y in the plane of a and b, and a Born tensor is that of the atom at its site's listed position, with a row for each direction of the field. An element's sites are numbered in the structure's order.", "The structure's stability wasn't tested in HSE06.", "The remaining notes are on the crystal's structure and ground state.", "The gap in r²SCAN is typically 20 to 30% too narrow, by our tests."], "structure": {"cell": {"a": 4.709, "b": 5.66, "c": 6.865, "beta": 107.1}, "sites": [["Ba", "2e", 0.1567, 0.25, 0.2923], ["Se", "2e", 0.4321, 0.25, 0.8383], ["O", "2e", 0.8067, 0.25, 0.8812], ["O", "4f", 0.3236, 0.017, 0.677]], "relaxed_in": "r²SCAN", "starting_structure": "a calculated one from the Materials Project"}, "values": {"electronic_permittivity": 3.08, "refractive_index": 1.76, "principal_refractive_indices": [1.697, 1.778, 1.79], "birefringence": 0.093, "reflectance_below_the_gap": 0.075, "electronic_polarisability_Å3_per_formula_unit": 8.55, "electronic_permittivity_tensor": [[3.11, 0, 0.15], [0, 3.16, 0], [0.15, 0, 2.97]], "born_charges_e": [{"site": "Ba", "mean": 2.72, "tensor": [[2.77, 0, 0.14], [0, 2.65, 0], [0.07, 0, 2.74]]}, {"site": "Se", "mean": 2.38, "tensor": [[2.41, 0, 0.63], [0, 2.82, 0], [0.64, 0, 1.91]]}, {"site": "O1", "mean": -1.68, "tensor": [[-2.48, 0, -0.2], [0, -1.27, 0], [-0.65, 0, -1.28]]}, {"site": "O2", "mean": -1.71, "tensor": [[-1.36, -0.3, -0.28], [-0.06, -2.1, -0.71], [-0.03, -0.26, -1.69]]}]}, "ground_state": {"method": "r²SCAN", "program": "dft", "energy_above_hull_meV_per_atom": 0, "magnetic_order": "none"}, "run_times": {"this_property": ["HSE06 single point (10 atoms, 18 k-points): 13 s on 16 vCPUs (AMD EPYC).", "HSE06 DFPT permittivity and Born charges with their ground state (10 atoms, 18 k-points, 32-point k-mesh for the field's response in a reduced basis, 18-point k-mesh for the exact exchange in that response): 10 min on 16 vCPUs (AMD EPYC).", "Together these used 2.8 vCPU-hours."]}}